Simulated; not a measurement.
{"material": "amorphous SiO₂/largely crystalline HfO₂ with an oxide layer of 75% Sm and 25% P", "family": "dipole layers between amorphous silica and largely crystalline hafnia", "design": {"dopant": "Sm", "codopant": "P", "share": 25}, "added_cations_1e14_per_cm2": {"P": 1.81, "Sm": 5.44}, "method": "Learned potentials made this structure. NEP89 quenched the two films, and PET-MAD relaxed them, and then, with every mass set to 25 u, melted the middle of the stack at 5000 K, held it at 3200 K for 4.5 ps, cooled it to 1400 K in 9 ps and then to 100 K, and relaxed it. r²SCAN in our DFT code at 500 eV (PAW, Γ point, dipole correction) then relaxed it for up to 12 steps, towards 0.12 eV/Å. Atoms tagged 0 stayed where the potentials put them, and those tagged 2 moved as one body. The undoped stacks' and crystalline oxides' values were calculated beforehand in our DFT code, with the same PAW files. A threshold shift is the vacuum step of a blank, which is the same stack with a layer of HfO₂, less this stack's. The learned potential is poor for open 4f shells, so it melted Y in place of Sm, and only the DFT relaxation tells the two apart. There Sm is trivalent, with its 4f electrons held in the core, so their levels are left out of the gap. In trials with P alone, no chain of bonds joined the silica to the hafnia in 3 of 16 cells. The shift of such a cell is that of two separate faces with the oxide between them, and not of a bonded gate stack.", "check_against_measurements": "This method missed its check: for six elements, differences between mean shifts were 0.32 V off, where 0.25 was allowed and predicting no change gives 0.44. That supports a large change's direction, and not its size. The other quantities are unchecked. No measured shift was compared for P. No measured shift was compared for Sm.", "limits": "There is no silicon channel, gate metal or fixed charge, and the layer was put at the interface by hand. The potentials have no explicit long-range electrostatics. PET-MAD's energies favour large dipoles more than r²SCAN's do, so it probably exaggerates differences between layers. The slab's free faces can set its gap. The melt's height is fixed by an assumed volume for each oxide, which the added thickness mostly repeats.", "note": "This is one small glass. Its step scatters from glass to glass by 0.6 to 1.2 V, depending on the layer, so only the mean of many is a prediction. A state's shares are as our DFT code divides it among the atoms, and another division would give other shares.", "caution": "Some of these results are doubtful; see the notes after them.", "zero_of_the_shifts": "The blank only adds HfO₂ to HfO₂, which should shift nothing, yet its vacuum step lies 0.26 ± 0.05 V from that of the stack with no layer, for an unknown cause. So the zero of these shifts is unsure by about that much, and those from the blank were mostly more negative than the measured ones.", "threshold_shift_of_all_cells_V": {"mean": -0.531, "standard_error": 0.08, "cells": 126, "mean_from_the_stack_with_no_layer": -0.278}, "r2SCAN": {"vacuum_step_hafnia_less_silica_eV": 0.21, "slab_gap_eV": 3.544, "highest_filled_state_shares": {"O": 0.95, "Si": 0.0, "Hf": 0.03, "P": 0.0, "Sm": 0.02}, "lowest_empty_state_shares": {"O": 0.68, "Si": 0.18, "Hf": 0.03, "P": 0.0, "Sm": 0.11}, "threshold_shift_V": -1.5, "largest_force_left_eV_per_angstrom": 0.107, "dopants": {"P": {"effective_coordination_number": 3.93, "oxygen_bond_angstrom": 1.541, "share_of_its_oxygens_on_Si": 0.0, "share_of_its_oxygens_on_Hf": 0.5}, "Sm": {"effective_coordination_number": 5.04, "oxygen_bond_angstrom": 2.309, "share_of_its_oxygens_on_Si": 0.21, "share_of_its_oxygens_on_Hf": 0.71}}, "Si_O_Si_bridges": 45, "oxygens_on_one_Si": 6, "O_O_bonds": 0}, "structure_from_the_learned_potentials": {"cell_angstrom": [10.5, 10.5, 30.0], "elements": "O O O Si O Si Si Si Si O O O Si O O Si O O Si O Si O O Si O Si O Si O Si O O O O O Si O O Si O Si O O O O O O Si O O O O O O O Si O Si Si Si Si O Si O O O O O Si O O O O Hf O Hf Hf O O O O O O O O O Hf Hf O O O Hf O Hf O O O O Hf O Hf O O O Hf O Hf Hf O O O O Hf Hf Hf O Hf Hf O Hf O O O Hf Hf Hf O O O Hf O Hf O O O O O O O O Hf O O O O O O O O O O O O O O O P O O Sm Sm P Sm Sm Sm Sm", "tags": "1010011110010111110000110000100011111101010100100001000111101011010101002212212212222111212111222221221121112122122111121111221212211121211112221111111111111111111111", "positions_angstrom": [[3.705, 5.406, 10.099], [8.64, 5.703, 7.758], [2.349, 9.861, 9.349], [5.654, 4.928, 6.948], [6.681, 10.021, 9.058], [6.014, 0.965, 9.336], [0.392, 3.675, 13.394], [0.766, 6.583, 10.34], [2.484, 4.457, 9.773], [6.353, 4.644, 8.395], [8.553, 8.902, 7.64], [0.705, 2.37, 12.405], [1.719, 0.686, 8.739], [10.442, 9.926, 12.555], [7.85, 6.125, 12.104], [9.655, 8.98, 11.534], [4.658, 0.741, 10.201], [1.27, 5.111, 10.872], [2.967, 1.622, 6.17], [2.766, 3.223, 5.859], [8.082, 9.222, 9.137], [2.188, 3.916, 8.228], [7.516, 7.83, 9.931], [1.859, 1.99, 11.348], [8.873, 7.211, 5.611], [7.969, 4.474, 8.605], [9.904, 9.843, 5.599], [2.728, 4.519, 6.813], [9.683, 4.433, 12.612], [0.227, 0.651, 6.14], [0.451, 7.987, 6.98], [4.494, 1.259, 5.677], [7.134, 3.702, 12.196], [9.295, 9.733, 10.098], [8.53, 4.515, 10.122], [2.905, 8.376, 9.537], [1.16, 1.525, 9.986], [5.898, 7.511, 12.237], [8.563, 2.838, 6.217], [2.86, 0.989, 12.099], [8.208, 5.837, 6.187], [6.979, 1.841, 10.32], [2.876, 1.287, 7.764], [5.437, 1.758, 12.472], [8.455, 3.114, 7.831], [5.592, 3.574, 6.083], [1.881, 7.698, 10.564], [9.53, 8.482, 6.426], [0.432, 0.506, 7.756], [6.58, 5.996, 6.14], [1.726, 0.815, 5.478], [10.058, 7.396, 11.072], [4.114, 5.325, 7.074], [0.811, 6.047, 8.767], [7.326, 1.817, 5.802], [7.364, 7.548, 11.518], [4.683, 9.752, 12.483], [4.417, 0.682, 11.813], [4.455, 8.247, 11.934], [1.43, 6.865, 7.515], [6.935, 2.114, 11.938], [1.761, 5.754, 6.364], [8.357, 4.656, 11.73], [2.799, 3.23, 10.87], [8.563, 4.352, 5.531], [8.04, 6.949, 16.272], [5.712, 1.647, 7.915], [4.321, 8.366, 10.301], [5.797, 2.002, 6.344], [8.222, 8.687, 12.284], [2.737, 7.598, 8.145], [9.898, 2.016, 5.836], [8.268, 3.017, 22.709], [9.742, 10.016, 24.093], [0.837, 10.463, 19.038], [9.743, 3.016, 24.093], [1.904, 8.266, 22.99], [4.452, 4.736, 20.589], [0.537, 4.764, 24.461], [3.017, 6.516, 22.706], [5.904, 1.827, 16.438], [5.738, 6.518, 22.512], [8.596, 1.268, 24.522], [3.345, 4.766, 24.52], [8.266, 6.52, 22.71], [4.421, 6.407, 18.716], [3.019, 4.834, 19.071], [4.238, 8.202, 17.683], [0.537, 8.267, 24.464], [9.049, 5.115, 17.581], [5.737, 10.017, 22.512], [6.071, 9.894, 20.013], [6.424, 3.202, 18.918], [2.767, 10.005, 20.14], [0.491, 3.016, 22.505], [5.785, 1.266, 24.469], [3.019, 3.017, 22.705], [8.597, 8.269, 24.522], [4.491, 3.015, 24.096], [1.351, 3.431, 18.598], [7.154, 1.268, 22.997], [3.344, 1.267, 24.519], [1.705, 8.48, 20.9], [4.495, 0.78, 20.318], [7.156, 4.768, 22.996], [4.311, 8.72, 19.861], [5.884, 6.272, 20.303], [0.78, 2.836, 20.398], [0.488, 10.015, 22.506], [5.741, 9.64, 17.992], [0.489, 6.517, 22.507], [8.598, 4.769, 24.521], [8.253, 2.974, 19.868], [7.152, 8.268, 22.999], [1.906, 4.765, 22.99], [1.977, 1.297, 20.927], [0.207, 6.186, 20.423], [5.309, 3.398, 17.273], [7.075, 4.722, 20.89], [4.488, 10.016, 24.096], [6.813, 8.144, 20.861], [1.795, 4.677, 20.887], [9.664, 1.656, 20.49], [2.688, 5.605, 15.566], [1.905, 1.267, 22.99], [9.742, 6.517, 24.093], [7.953, 10.196, 19.204], [5.786, 4.766, 24.466], [9.791, 7.648, 19.528], [4.489, 6.515, 24.096], [5.74, 3.016, 22.512], [9.624, 0.864, 13.824], [8.76, 0.265, 15.364], [3.968, 2.985, 18.801], [3.344, 8.266, 24.518], [8.75, 2.332, 17.992], [0.536, 1.268, 24.461], [3.55, 4.513, 16.909], [0.814, 5.186, 16.1], [6.93, 1.549, 20.842], [5.157, 2.722, 20.462], [3.016, 10.017, 22.706], [8.265, 10.018, 22.709], [5.784, 8.266, 24.471], [8.126, 1.358, 12.69], [6.646, 4.942, 16.541], [1.156, 1.089, 16.777], [1.441, 6.198, 18.864], [2.762, 9.814, 17.901], [4.388, 5.333, 14.303], [1.733, 4.54, 13.662], [9.733, 4.388, 20.265], [2.559, 7.273, 16.566], [3.399, 7.345, 12.683], [0.468, 9.169, 16.908], [7.1, 6.33, 18.602], [7.728, 5.842, 17.301], [5.17, 7.77, 16.007], [10.259, 2.77, 14.61], [0.211, 7.007, 17.277], [3.421, 5.24, 12.331], [1.265, 10.292, 17.538], [7.488, 0.512, 17.158], [9.704, 9.782, 20.367], [10.48, 3.215, 16.932], [6.151, 6.537, 14.804]]}, "structure_after_r2SCAN": {"cell_angstrom": [10.5, 10.5, 30.0], "elements": "O O O Si O Si Si Si Si O O O Si O O Si O O Si O Si O O Si O Si O Si O Si O O O O O Si O O Si O Si O O O O O O Si O O O O O O O Si O Si Si Si Si O Si O O O O O Si O O O O Hf O Hf Hf O O O O O O O O O Hf Hf O O O Hf O Hf O O O O Hf O Hf O O O Hf O Hf Hf O O O O Hf Hf Hf O Hf Hf O Hf O O O Hf Hf Hf O O O Hf O Hf O O O O O O O O Hf O O O O O O O O O O O O O O O P O O Sm Sm P Sm Sm Sm Sm", "tags": "1010011110010111110000110000100011111101010100100001000111101011010101002212212212222111212111222221221121112122122111121111221212211121211112221111111111111111111111", "positions_angstrom": [[3.736, 5.406, 10.009], [8.64, 5.703, 7.758], [2.333, 9.853, 9.335], [5.654, 4.928, 6.948], [6.681, 10.021, 9.058], [6.01, 0.964, 9.336], [0.37, 3.585, 13.357], [0.773, 6.542, 10.34], [2.516, 4.446, 9.753], [6.353, 4.644, 8.395], [8.553, 8.902, 7.64], [0.691, 2.363, 12.294], [1.719, 0.686, 8.739], [10.483, 9.789, 12.532], [7.802, 6.077, 12.062], [9.652, 8.889, 11.52], [4.661, 0.733, 10.205], [1.306, 5.078, 10.842], [2.967, 1.622, 6.17], [2.766, 3.223, 5.859], [8.082, 9.222, 9.137], [2.188, 3.916, 8.228], [7.503, 7.811, 9.89], [1.895, 1.988, 11.318], [8.873, 7.211, 5.611], [7.969, 4.474, 8.605], [9.904, 9.843, 5.599], [2.728, 4.519, 6.813], [9.693, 4.445, 12.622], [0.227, 0.651, 6.14], [0.451, 7.987, 6.98], [4.494, 1.259, 5.677], [7.181, 3.643, 12.209], [9.31, 9.676, 10.096], [8.544, 4.49, 10.113], [2.886, 8.371, 9.54], [1.171, 1.52, 9.974], [5.86, 7.451, 12.159], [8.563, 2.838, 6.217], [2.887, 1.003, 12.104], [8.208, 5.837, 6.187], [6.983, 1.85, 10.293], [2.876, 1.287, 7.764], [5.485, 1.722, 12.47], [8.455, 3.114, 7.831], [5.592, 3.574, 6.083], [1.85, 7.696, 10.556], [9.53, 8.482, 6.426], [0.432, 0.506, 7.756], [6.58, 5.996, 6.14], [1.726, 0.815, 5.478], [10.039, 7.303, 11.072], [4.114, 5.325, 7.074], [0.811, 6.047, 8.767], [7.326, 1.817, 5.802], [7.331, 7.504, 11.472], [4.707, 9.732, 12.477], [4.44, 0.667, 11.823], [4.435, 8.236, 11.93], [1.43, 6.865, 7.515], [6.979, 2.061, 11.921], [1.761, 5.754, 6.364], [8.372, 4.624, 11.726], [2.856, 3.198, 10.809], [8.563, 4.352, 5.531], [8.045, 6.597, 16.303], [5.712, 1.647, 7.915], [4.295, 8.376, 10.3], [5.797, 2.002, 6.344], [8.201, 8.627, 12.249], [2.737, 7.598, 8.145], [9.898, 2.016, 5.836], [8.155, 2.623, 22.646], [9.629, 9.622, 24.03], [0.74, 10.15, 18.886], [9.63, 2.622, 24.03], [1.791, 7.872, 22.927], [4.356, 4.356, 20.539], [0.424, 4.37, 24.398], [2.904, 6.122, 22.643], [5.733, 1.562, 16.269], [5.625, 6.124, 22.449], [8.483, 0.873, 24.459], [3.232, 4.372, 24.457], [8.153, 6.125, 22.647], [4.35, 6.048, 18.659], [2.929, 4.465, 19.037], [4.151, 7.877, 17.651], [0.424, 7.873, 24.401], [8.931, 4.694, 17.561], [5.624, 9.622, 22.45], [5.961, 9.541, 19.999], [6.33, 2.754, 18.814], [2.648, 9.645, 20.062], [0.378, 2.621, 22.442], [5.673, 0.872, 24.406], [2.907, 2.622, 22.642], [8.484, 7.874, 24.459], [4.378, 2.621, 24.033], [1.305, 3.045, 18.574], [7.042, 0.873, 22.934], [3.231, 0.873, 24.456], [1.564, 8.111, 20.803], [4.365, 0.419, 20.282], [7.043, 4.373, 22.933], [4.188, 8.358, 19.809], [5.775, 5.895, 20.252], [0.67, 2.464, 20.354], [0.375, 9.621, 22.444], [5.584, 9.362, 17.981], [0.376, 6.123, 22.444], [8.485, 4.375, 24.458], [8.139, 2.616, 19.824], [7.04, 7.874, 22.936], [1.794, 4.37, 22.927], [1.836, 0.9, 20.864], [0.135, 5.807, 20.347], [5.192, 3.077, 17.207], [6.957, 4.306, 20.808], [4.375, 9.622, 24.034], [6.702, 7.76, 20.8], [1.699, 4.306, 20.83], [9.549, 1.308, 20.427], [2.621, 5.312, 15.552], [1.792, 0.873, 22.927], [9.629, 6.123, 24.03], [7.807, 9.826, 19.164], [5.673, 4.372, 24.403], [9.7, 7.23, 19.398], [4.376, 6.121, 24.033], [5.628, 2.621, 22.449], [9.636, 0.72, 13.777], [8.727, 0.073, 15.241], [3.874, 2.623, 18.74], [3.231, 7.872, 24.455], [8.662, 1.955, 17.955], [0.424, 0.873, 24.398], [3.433, 4.173, 16.867], [0.721, 4.906, 15.98], [6.816, 1.166, 20.781], [5.056, 2.346, 20.396], [2.903, 9.622, 22.643], [8.152, 9.623, 22.646], [5.672, 7.872, 24.408], [8.172, 1.255, 12.596], [6.564, 4.63, 16.488], [1.16, 0.779, 16.632], [1.352, 5.795, 18.782], [2.693, 9.489, 17.809], [4.37, 5.156, 14.332], [1.736, 4.41, 13.609], [9.645, 4.024, 20.195], [2.527, 6.979, 16.528], [3.379, 7.348, 12.683], [0.42, 8.902, 16.72], [7.016, 5.972, 18.57], [7.65, 5.465, 17.291], [5.19, 7.566, 16.001], [10.228, 2.609, 14.499], [0.058, 6.73, 17.202], [3.483, 5.182, 12.325], [1.221, 9.986, 17.405], [7.336, 0.206, 17.091], [9.615, 9.397, 20.331], [10.416, 2.867, 16.884], [6.221, 6.343, 14.753]]}, "notes_on_the_results": {"known_limit": "Where our DFT code holds a lanthanide's 4f shell in the core, it uses pslibrary's PAW files with an added f projector. That projector was set by agreement with VASP, so a repeat in VASP isn't wholly independent. "}, "run_times": ["melt and quench of 2 cells with the learned potential PET-MAD, 64 runs (166 atoms): 2,978 to 6,451 s each on 4 vCPUs (AMD EPYC, Intel Xeon).", "r²SCAN relaxation in our DFT code, 128 runs (166 atoms): 169 to 1,270 s each on 16 vCPUs (AMD EPYC, Intel Xeon).", "HSE06 single point in our DFT code, 3 runs (166 atoms): 434 to 578 s each on 16 vCPUs (AMD EPYC)."]}